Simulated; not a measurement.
{"film": "amorphous Ga–Zn oxide (Ga:Zn = 1:1)", "defect": "an oxygen vacancy", "method": "Plane-wave PAW DFT in VASP 6.6.1, with the potentials In_d, Ga_d_GW, Zn, O and H, at 450 eV, in a periodic amorphous cell of about 72 metal atoms, made self-consistent at the one k-point (¼, ¼, ¼). Each run begins with a rough one in PBEsol, which in a charged cell gives a BRMIX warning, as it starts from neutral atoms. Every run is a single point at a structure that r²SCAN relaxed in our DFT code, in a cell that a learned potential had quenched. A defect's structure is a minimum from a search about one site. It needn't be the lowest there, nor its charge the stable one. The cell has one defect for about 100 O, and a uniform background cancels any charge. Its O are matched to the perfect film's by the least movement, which also names any vacant site, and a distance from the defect is from the nearest of that site and its H. The O K edge is the absorption of X-rays by one O's 1s electron, in the dipole approximation, as the mean of three polarisations. The cell is made self-consistent, without spin, with a whole 1s electron or half of one taken from that O and from the cell, in the meta-GGA r²SCAN or LAK. With that density held, the empty levels are found at four special k-points. A line's energy is its level, plus the cost in total energy of the whole hole in the same functional, plus one constant for each method, which puts crystalline ZnO's highest peak at 537.6 eV, the median of seven published spectra, which span 1.1 eV. Lines are Gaussians, 1 eV wide at half height, and there are no vibrations or excitations of a second electron. Everything is for 528 to 548 eV. The edge is where the cross-section first reaches 0.25 Mb, the mean energy is weighted by it, and a peak is a maximum that stands out by 3% of the highest. An initial-state shift is the depth of r²SCAN's 1s level with no hole, less the mean in the perfect cell. For that, the levels of the half of the atoms that lie furthest from the defect are aligned with the perfect cell's. The O is the hydroxyl's, or at a vacancy the one within 4 Å whose level the vacancy changes most, up or down. It's compared with the O at the same site of the perfect film. A film's spectrum would be the mean over all its O. The initial-state shifts aren't corrected for the charged defect's periodic images or background. In, Ga and Zn count as bonded to O within 2.65, 2.35 and 2.5 Å, and to H within 2.45, 2.2 and 2.25, and H to O within 1.3.", "film's_making": "The film is modelled by 8 cubic, periodic and stoichiometric cells of 162 atoms, with no surface and no hydrogen of their own. A learned potential cooled each from a melt, at 10 K/ps from 1,900 to 700 K, at no pressure. r²SCAN relaxed the cells to zero pressure, though a cube keeps a shear stress of about 1 GPa, and aged them: it put a vacancy (neutral, and +2) or a proton at each O, or a hydride beside each metal atom, relaxed, undid that and relaxed again, and kept any form that was over 0.04 eV lower with no O–O or metal–metal bond. A wider search can still find lower ones. A sputtered or ALD film isn't made so, and its structure may differ.", "known_errors": "At three sites in r²SCAN with a whole hole, a 3×3×3 mesh in place of the four k-points changed the cross-section by 1% on average, and moved the edge and peaks by at most 0.1 eV, though a faint peak can come or go. No larger cell was tried, and no second code has repeated a spectrum.", "lab_check": "Six measured peaks of crystalline β-Ga₂O₃, In₂O₃ and Mg(OH)₂ were compared with our nearest ones. On the scale that we had fixed beforehand, from the highest peaks of ZnO and MgO, r²SCAN's with a whole hole were 1.0 eV off on average, or 30% of the peaks' spacing, which misses our bar of 15%. That matched different peaks of MgO, so after seeing the spectra we set the scale here on ZnO alone. On it the miss is 0.5 eV (15%) with a whole hole in either functional, which is no fresh test. Half a hole does as well on the oxides, but gives no separate first peak in the hydroxide. The heights weren't checked, and we found no measured spectrum of a film like these or of a defect.", "series": "O K edges: oxygen vacancies in amorphous Ga–Zn oxide (Ga:Zn = 1:1)", "cell": {"name": "cell 4, site 106", "atoms_with_no_defect": "Ga36 Zn36 O90", "side_Å": 12.64, "film's_density_g/cm³": 5.17}, "charge": "+2", "metals_about_the_vacant_site_in_the_perfect_film": "GaZn3", "atoms_within_4_Å_of_the_defect_or_described_below,_by_their_numbers_in_this_cell,_xyz_in_Å": "the vacant site: 0.00 0.00 0.00; O 120: -0.80 -1.74 0.23; Ga 0: -2.02 -0.49 0.82; O 97: -1.69 1.20 1.60; O 73: 2.38 -0.76 -0.88; Zn 69: 0.98 -0.75 -2.40; Zn 39: 0.27 -2.11 1.83; Zn 38: 2.56 -0.15 1.24; O 155: -1.85 2.06 -1.27; O 128: 0.44 -0.55 2.99; Zn 50: -0.85 2.95 0.06; O 95: 0.45 1.11 -2.88; Ga 3: -0.68 0.86 3.17; O 106: 2.18 -2.12 1.44; O 125: -3.38 -0.39 -0.34; Zn 58: -2.88 0.52 -1.91; O 149: 0.11 -2.48 -2.60; O 122: 2.60 1.61 1.92; O 104: 0.96 3.43 -0.81; Ga 1: -1.70 -3.25 -0.49; O 93: -1.76 -0.46 -3.34; Ga 8: 2.96 -2.43 -0.27; Ga 6: 1.50 2.54 -2.45; O 74: -2.86 -1.33 2.31", "about_this_form": ["A wider search in r²SCAN has since found a lower form at this site and charge.", "The film doesn't go back once this defect is undone, so its changes include a lasting rearrangement."], "O": "atom 97", "is": "the most changed O within 4 Å", "neighbours_(and_how_many_O_each_metal_has)": "Ga at 1.89 Å (4 O), Ga at 1.90 Å (4 O), Ga at 1.99 Å (4 O), Zn at 2.48 Å (4 O)", "from_the_defect_Å": 2.62, "in_the_perfect_film": "Ga at 1.87 Å (4 O), Ga at 1.88 Å (4 O), Ga at 2.07 Å (5 O)", "moved_from_there_Å": 0.11, "initial-state_shift_in_r²SCAN_eV": 1.33, "of_which_the_change_from_the_perfect_film_eV": 1.03, "absorption_in_the_perfect_film": {"cross-section_in_Mb_at_every_0.5_eV_from_528_eV": {"r²SCAN, whole hole": "0.00 0.00 0.00 0.00 0.00 0.00 0.00 0.01 0.05 0.14 0.31 0.64 1.02 1.42 1.68 1.39 0.99 0.83 0.76 0.69 0.62 0.59 0.59 0.58 0.55 0.51 0.49 0.48 0.47 0.44 0.38 0.34 0.33 0.31 0.29 0.32 0.32 0.30 0.30 0.33 0.37", "r²SCAN, half a hole": "0.00 0.00 0.00 0.00 0.00 0.00 0.01 0.03 0.07 0.14 0.27 0.44 0.66 1.08 1.51 1.49 1.27 1.16 1.08 0.98 0.90 0.86 0.80 0.73 0.70 0.69 0.67 0.66 0.64 0.54 0.47 0.44 0.39 0.35 0.37 0.38 0.34 0.33 0.35 0.41 0.42", "LAK, whole hole": "0.00 0.00 0.00 0.00 0.00 0.00 0.00 0.02 0.06 0.15 0.33 0.66 1.03 1.45 1.65 1.31 0.95 0.80 0.72 0.65 0.58 0.55 0.55 0.55 0.52 0.49 0.48 0.47 0.47 0.43 0.37 0.34 0.34 0.31 0.30 0.31 0.31 0.29 0.29 0.32 0.36"}, "peaks_in_eV_(and_Mb)": {"r²SCAN, whole hole": "535.0 (1.68)", "r²SCAN, half a hole": "535.2 (1.56)", "LAK, whole hole": "534.9 (1.66)"}, "edge_eV": {"r²SCAN, whole hole": 532.87, "r²SCAN, half a hole": 532.94, "LAK, whole hole": 532.83}, "mean_energy_eV": {"r²SCAN, whole hole": 538.47, "r²SCAN, half a hole": 538.9, "LAK, whole hole": 538.44}}, "absorption_with_the_defect": {"cross-section_in_Mb_at_every_0.5_eV_from_528_eV": {"r²SCAN, whole hole": "0.00 0.00 0.00 0.00 0.00 0.00 0.00 0.00 0.03 0.09 0.17 0.40 0.95 1.57 1.69 1.42 1.14 0.96 0.84 0.83 0.78 0.72 0.69 0.67 0.64 0.57 0.43 0.35 0.35 0.36 0.35 0.31 0.30 0.28 0.26 0.23 0.25 0.28 0.26 0.25 0.25", "r²SCAN, half a hole": "0.00 0.00 0.00 0.00 0.00 0.00 0.00 0.00 0.03 0.09 0.20 0.37 0.68 1.11 1.46 1.49 1.34 1.17 1.14 1.18 1.10 1.02 0.96 0.93 0.92 0.76 0.58 0.52 0.51 0.49 0.43 0.40 0.37 0.34 0.30 0.30 0.32 0.30 0.28 0.27 0.28", "LAK, whole hole": "0.00 0.00 0.00 0.00 0.00 0.00 0.00 0.01 0.04 0.10 0.19 0.50 1.09 1.56 1.55 1.29 1.05 0.91 0.82 0.80 0.75 0.70 0.67 0.64 0.62 0.55 0.42 0.35 0.35 0.35 0.33 0.29 0.28 0.27 0.25 0.23 0.25 0.28 0.26 0.25 0.25"}, "peaks_in_eV_(and_Mb)": {"r²SCAN, whole hole": "534.8 (1.71)", "r²SCAN, half a hole": "535.3 (1.52), 537.4 (1.18)", "LAK, whole hole": "534.7 (1.61)"}, "edge_eV": {"r²SCAN, whole hole": 533.24, "r²SCAN, half a hole": 533.19, "LAK, whole hole": 533.15}, "mean_energy_eV": {"r²SCAN, whole hole": 538.28, "r²SCAN, half a hole": 538.7, "LAK, whole hole": 538.24}}, "change_from_the_perfect_film_eV": {"edge": {"r²SCAN, whole hole": 0.37, "r²SCAN, half a hole": 0.25, "LAK, whole hole": 0.32}, "mean energy": {"r²SCAN, whole hole": -0.19, "r²SCAN, half a hole": -0.2, "LAK, whole hole": -0.2}}, "run_times": ["r²SCAN ground state, with core levels and field gradients, in VASP, 2 runs (161 to 162 atoms): 352 to 462 s each on 16 vCPUs (AMD EPYC, Intel Xeon).", "r²SCAN single point with a core hole, and its absorption at that density, in VASP, 2 runs (161 to 162 atoms): 1,420 to 1,712 s each on 16 vCPUs (AMD EPYC).", "r²SCAN single point with half a core hole, and its absorption at that density, in VASP, 2 runs (161 to 162 atoms): 1,562 to 1,839 s each on 16 vCPUs (Intel Xeon).", "LAK single point with a core hole, and its absorption at that density, in VASP, 2 runs (161 to 162 atoms): 1,595 to 2,271 s each on 16 vCPUs (AMD EPYC).", "LAK ground state, with core levels and field gradients, in VASP, 2 runs (161 to 162 atoms): 577 to 723 s each on 16 vCPUs (AMD EPYC, Intel Xeon)."]}